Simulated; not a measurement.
{"formula": "Al2SbO6", "space_group": "P4_2/mnm", "property": "electric field gradients and quadrupole couplings", "method": {"name": "r²SCAN", "program": "dft", "known_error": "In our tests on 74 crystals, none a known magnet or with a U, 83 quadrupole couplings lay typically 10% from the measured ones, but small ones can be far off, and in four salts with nearly degenerate d orbitals Fe's Mössbauer splittings were mostly 1.6 to 3 times too large."}, "notes": ["The gradients are for atoms at rest. Vzz is the tensor's principal value of largest size. A coupling is the size of eQVzz/h, for the isotope's tabulated quadrupole moment Q (Stone, IAEA, INDC(NDS)-0833, 2021). A site's number counts its element's sites in the structure's order.", "Spin–orbit coupling is left out, which can move the gradients at and beside Sb. In our tests it moved some heavy elements' by next to nothing, and Bi's in Bi₂Se₃ by over half.", "The gradients are those of the magnetic state, whose order, uneven filling of the orbitals or slight distortion can give a site a gradient or an asymmetry that the structure's symmetry forbids. Where it makes a site's atoms differ, the largest is given. An NQR line leaves out the hyperfine field of that order, which would split it.", "The remaining notes are on the crystal's structure and ground state.", "r²SCAN can give a metal moments that are too large, or that the real one lacks, and can choose the wrong order."], "caution": "Some of these results are doubtful; see the notes after them.", "values": {"sites": {"Al": {"Vzz_1e21_V_per_m2": -0.58, "asymmetry": 0.28, "isotope": "27Al", "quadrupole_coupling_size_MHz": 2.04, "highest_NQR_line_MHz": 0.604}, "Sb": {"Vzz_1e21_V_per_m2": 4.25, "asymmetry": 0.45, "Vzz_axis": "at right angles to c", "isotope": "121Sb", "quadrupole_coupling_size_MHz": 55.8, "highest_NQR_line_MHz": 16.1}, "O1": {"Vzz_1e21_V_per_m2": 7.22, "asymmetry": 0.42, "isotope": "17O", "quadrupole_coupling_size_MHz": 4.47, "highest_NQR_line_MHz": 1.3}, "O2": {"Vzz_1e21_V_per_m2": 5.46, "asymmetry": 0.22, "isotope": "17O", "quadrupole_coupling_size_MHz": 3.38, "highest_NQR_line_MHz": 1.0}}}, "structure": {"cell": {"a": 4.488, "c": 8.794}, "sites": [["Al", "4e", 0, 0, 0.3355], ["Sb", "2a", 0, 0, 0], ["O", "4f", 0.3102, 0.3102, 0], ["O", "8j", 0.3, 0.3, 0.3267]], "relaxed_in": "r²SCAN", "starting_structure": "a calculated one from the Alexandria database"}, "ground_state": {"method": "r²SCAN", "program": "dft", "energy_above_hull_meV_per_atom": 108, "magnetic_order": "ferromagnetic", "kind_of_order_is_decided_in_this_method": false}, "notes_on_the_results": {"notes": ["By Löwdin's projections, Sb's p orbital along the axis of Vzz holds 0.57 electrons, and the two across it 0.57 each on average. These counts move charge from anions to cations, so they compare only between sites with like neighbours, and to about 0.03 electron. In our tests an imbalance of under 0.2 electron followed the gradient poorly.", "At Al, O1 and O2, a coarser mesh of k-points may change the gradient by up to a quarter, or by 0.04 × 10²¹ V/m² where it is small.", "The remaining notes are on the crystal's structure and ground state.", "The magnetic order is undecided, since a rougher run with opposed spins, which are slight within the atomic spheres, ended near or below parallel spins and wasn't followed up.", "The crystal's carriers and moments are those of holes in its anions' p bands. A functional without exact exchange spreads such holes too far, and so can a hybrid on the same symmetric structure. A real crystal would probably trap them, on single anions or in bonds between two, and not be a magnetic metal."]}, "run_times": {"this_property": ["r²SCAN single point with electric field gradients, 2 runs (18 atoms, spin-polarised): 23 s (486 k-points) and 32 s (980 k-points) on 16 vCPUs (AMD EPYC).", "r²SCAN single point (18 atoms, 486 k-points, spin-polarised): 23 s on 16 vCPUs (AMD EPYC).", "Together these used 21 vCPU-minutes."]}}